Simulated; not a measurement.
{"formula": "Sc2CoPt", "space_group": "P4/mmm", "property": "optical response and colour of a metal", "method": {"name": "r²SCAN", "program": "dft", "known_error": "In our tests on 21 metals, its reflectance near 633 nm missed the measured one by 4 percentage points in the median, but by 19 to 28 in copper, TiN and AuAl₂, and in an earlier test by 38 in VN."}, "notes": ["The spectrum is that of independent particles, without local fields or spin–orbit coupling. The free electrons' damping isn't calculated, but taken as 0.1 eV. The transitions between bands are smeared by 0.1 eV, and their lifetimes, which would smooth peaks and dips, are left out.", "A reflectance is a flat surface's at normal incidence, and the colour is that of its mirror reflection in daylight. They and ε are means over polarisations. The film is free-standing and has that mean ε, and the sunlight is AM1.5G. The sphere is far smaller than the wavelength, and a value for a range is a mean over photon energy. The dip is the lowest clear local minimum from 390 to 750 nm, and its place is only rough.", "These are the figures of the magnetic order that is given, and can change much with that order. The plasma energy and colour can be far off if the moments are false.", "The lowest plasmon is taken as the first energy at which ε₁ rises through zero with an ε₂ under 2, or under 5 if that zero is sharp. The strongest peak of energy loss can lie far higher. Over 8 eV ε₁ often grazes zero, so the plasmon can be many eV wide, and another zero could have counted. Its energy hasn't been tested against measurement.", "The remaining notes are on the crystal's structure and ground state.", "r²SCAN puts the magnetic metals Cr, Fe and Co too low in energy beside many of their compounds, so one that has been made can seem unstable, most of all where that element is among its competing phases.", "r²SCAN can give a metal moments that are too large, or that the real one lacks, and can choose the wrong order."], "values": {"unscreened_plasma_energy_of_free_electrons_eV": 5.61, "least_unscreened_plasma_energy_over_polarisations_eV": 4.84, "polarisation_of_plasmon_and_onset": "across c", "lowest_plasmon_eV": 12.84, "interband_onset_eV": null, "reflectance_percent": {"450 nm": 46, "550 nm": 39, "633 nm": 45, "650 nm": 47}, "permittivity_at_633_nm": {"ε1": -0.35, "ε2": 12}, "dip_in_reflectance": {"wavelength_nm": 540, "reflectance_percent": 39}, "interband_ε2": {"0.5 eV": 16, "0.75 eV": 11, "1 eV": 15, "1.25 eV": 18, "1.5 eV": 16, "2 eV": 11, "3 eV": 13, "5 eV": 11}, "plasmonic_quality_−ε1/ε2_at_633_nm": 0.03, "colour_CIELAB": {"L*": 70, "a*": 6, "b*": -5, "C*": 7}, "sunlight_absorbed_by_an_opaque_piece_percent": 45, "daylight_through_a_10_nm_film_percent": 37, "width_of_hyperbolic_range_eV": 0.0, "absorption_of_a_small_sphere_in_water_um2_per_um3": {"400 to 700 nm": 17, "700 to 1350 nm": 7.9}, "mean_interband_ε2_from_800_to_2500_nm": 15}, "structure": {"cell": {"a": 3.235, "c": 6.373}, "sites": [["Sc", "2g", 0, 0, 0.2401], ["Co", "1c", 0.5, 0.5, 0], ["Pt", "1d", 0.5, 0.5, 0.5]], "relaxed_in": "r²SCAN", "starting_structure": "a calculated one from the Alexandria database"}, "ground_state": {"method": "r²SCAN", "program": "dft", "energy_above_hull_meV_per_atom": 9, "magnetic_order": "ferromagnetic"}, "notes_on_the_results": {"notes": ["The free electrons' plasma energy is 5.61 eV (6.0 across c and 4.8 along c). The plasmon is given for light polarised across c, where the crystal conducts best. That polarisation's ε₁ first rises through zero at 1.98 eV, but with an ε₂ of 9.6 that is too damped to count as a plasmon. The lowest zero that is sharp, or has little loss, is the plasmon at 12.84 eV.", "Up to 8 eV, the mean ε₂ of the transitions between bands has local peaks of 18 at 1.2 eV, 15 at 2.7 eV and 12 at 4.6 eV. For light polarised across c, the ε₂ of the transitions between bands is already over 1 at 0.3 eV, the lowest energy that is looked at, so no onset is given. A clear window, in which it stays under 1 just above the plasmon, is looked for only where the plasmon lies under 5 eV.", "At 633 nm, depending on the polarisation, it reflects 42% across c and 51% along c, a contrast of 9 points.", "Between 0.5 and 5 eV, a small sphere of it in water absorbs with its most prominent peak at 2.01 eV, where its cross-section for each volume is 17 μm² per μm³ and ε is 0.43 + 9.5i for the polarisation that absorbs most. By 5 eV that cross-section has risen further, to 47. The sphere's plasmon needs ε₁ near −3.5 and a small ε₂.", "From 0.99 eV to 1.83 eV, ε₁ is negative for one polarisation and positive for another, and that is the widest of several such stretches. But to count as hyperbolic it has to be larger in size than ε₂ in both, and no such range is 0.05 eV wide. Within that stretch it comes nearest at 1.17 eV, where ε is −13 + 20i across c and 6.9 + 19i along c.", "The remaining notes are on the crystal's structure and ground state.", "The crystal lies 9 meV per atom above another structure of this formula, one from the Materials Project in space group Fm-3m."]}, "run_times": {"this_property": ["r²SCAN single point with independent-particle optics (4 atoms, 3,150 k-points, 1,575-point k-mesh for the optics, 73 bands, k·p interpolation between the k-points, spin-polarised): 84 s on 4 vCPUs (AMD EPYC)."]}}